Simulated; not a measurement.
{"formula": "Y2MnNi3Ga4", "space_group": "P-4m2", "property": "Bader charges", "method": {"name": "r²SCAN, with Bader's analysis of the density", "program": "our DFT code", "known_error": "In our tests on over 100 crystals, our DFT code's and VASP's mean charges of an element differed by 0.01 e in the median, and by about 0.3 e at most, in perchlorates, where our DFT code's match a calculation with all the electrons."}, "notes": ["Sites are numbered by element in the order of the structure's list, and are given only where an element's atoms differ by 0.05 e or more.", "A Bader charge is not an oxidation state: in a salt it's usually smaller, and in an alloy it also counts how the atoms share the space.", "Our own script averages the atoms' charges, and gives any maximum of the density on a bond between two like atoms of a non-metal or metalloid to those atoms.", "Electrons between the atoms, as in an electride, count as an atom's unless the density has a maximum there.", "The remaining notes are on the crystal's structure and ground state.", "r²SCAN can give a metal moments that are too large, or that the real one lacks, and can choose the wrong order."], "values": {"mean_charges_e": {"Y": 1.73, "Mn": 0.33, "Ni": -0.8, "Ga": -0.35}, "charges_of_unlike_sites_e": {"Ni1": -0.61, "Ni2": -0.89, "Ga1": -0.09, "Ga2": -0.07, "Ga3": -0.61}, "mean_basin_volumes_Å3": {"Y": 15.4, "Mn": 14.8, "Ni": 16.8, "Ga": 17.4}}, "structure": {"cell": {"a": 3.996, "c": 10.364}, "sites": [["Y", "2g", 0, 0.5, 0.2609], ["Mn", "1a", 0, 0, 0], ["Ni", "1b", 0.5, 0.5, 0], ["Ni", "2g", 0, 0.5, 0.6287], ["Ga", "1c", 0.5, 0.5, 0.5], ["Ga", "1d", 0, 0, 0.5], ["Ga", "2g", 0, 0.5, 0.855]], "relaxed_in": "r²SCAN", "starting_structure": "a calculated one from the Alexandria database"}, "ground_state": {"method": "r²SCAN", "program": "our DFT code", "energy_above_hull_meV_per_atom": 64, "magnetic_order": "antiferromagnetic"}, "run_times": {"this_property": ["Our DFT code, r²SCAN single point with Bader charges (20 atoms, 280 k-points, spin-polarised): 76 s on 16 vCPUs (AMD EPYC)."]}}